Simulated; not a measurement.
{"what": "The least recoil energy that knocks Si off a surface, as in sputtering and in the ion step of plasma atomic layer etching", "surface": "a rearranged form of amorphous SiO₂ with F", "kick": "It's given to the Si atom, along the outward normal.", "series": "Other records change the material, its ending, the modifier, its coverage, the kicked atoms or the angle.", "method": "Born–Oppenheimer molecular dynamics in plane-wave PAW DFT, with r²SCAN in VASP, a cutoff of 400 eV and no dipole correction. It has Γ alone, Gaussian smearing of 0.08 eV, whose free energy it follows, and the PAW files F, H, O and Si.", "search": "The kicked atoms are given one common velocity, and the rest start still, at 0 K. Velocity Verlet moves them on VASP's forces, with no thermostat and a time step that keeps each move under about 0.1 Å. As bonds stretch, the electrons are solved again from spin-polarised starts, and a lower state is taken. A trial near the threshold then goes back to about where that state became the lower. The energy that it still gains is added to the outward motion of the kicked atoms and their ligands. A trial ends once the leading atom has turned back, or has come clear, with whatever it carries, by 2.5 Å more than the covalent radii's sum and at least 4 Å, or by 0.8 Å less once it's over the whole slab and pulled by under 0.2 eV/Å. One that does neither in 1.6 ps or 700 steps, or that nears the slab's next image, counts as not leaving. One that is clear counts as leaving if it has energy to spare. That is its kinetic energy along the normal, less the binding that remains and the numerical drift of the total energy, of which a hot molecule, or one with atoms that weren't kicked, is charged only its rise's share. The binding comes from the slab and the fragment calculated apart, each neutral and as it stands. Kicks are tried until one that takes it off and one that doesn't lie within 6%. That assumes that a stronger kick never does less, which can fail where the atom runs into others or can take them with it. Where that seemed likely, a weaker kick was tried too.", "limits": "This is one site and one direction, and counts only the first flight. What leaves is taken to be neutral, and the electrons stay in their lowest state that was found. Their total spin is free to change, which a real flight may be too quick for, and would then cost more. There are no vibrations, which would spread the threshold, and no spin–orbit coupling, which would lower it for a heavy open-shell atom. It isn't the ion energy at which sputtering begins, since an ion passes on only part of its energy, and that has to be turned outwards.", "check_against_measurements": "Three thresholds in r²SCAN were checked against electron-beam damage. A threshold's largest part is the energy to free an atom, which was checked by 24 elements' cohesive energies, without zero-point or spin–orbit terms. In r²SCAN those are a mean of 0.36 eV (6%) off, and the differences between elements 0.51 eV (25%), of which 94% have the right sign. The three thresholds meet the marks that were set beforehand, and those differences miss theirs, of 20%. Neither check has a surface of this sort, so it's unchecked.", "slab": "F₆H₆O₅₄Si₂₉, over 145 Å². The slab was cut from a glass that the learned potential PET-MAD-S 1.6 quenched from the melt, and that r²SCAN+rVV10 relaxed to zero stress. Its lower part is held, and the cut bonds there are capped with H or OH. That potential chose which silanols to condense, and annealed the top, and r²SCAN+rVV10 then chose among several forms. F took the place of every silanol's OH, and one Si bears two. This is one patch of 1.5 nm² of one glass, whose sites differ from each other and from other patches'. It has strained small rings, and hollows about 5 Å deep. Its highest filled level lies at its back. All that, and any count in its name, describes the surface as it was first made. A further search with nothing added, on learned potentials and then in DFT, found a rearranged form, which is the start here. Its energy against the first, in eV a cell, is -1.61 in r²SCAN+rVV10, -1.81 in RPBE and -1.60 in rev-vdW-DF2. Back bonds broken: 3 Si–O. New ones: 3 Si–O. A real surface needn't have this form. Its lattice is r²SCAN+rVV10's, from our DFT code. Its free atoms were relaxed in r²SCAN in VASP, to a largest force of 0.04 eV/Å.", "threshold_in_r²SCAN": {"eV": 31.5, "between_eV": [30.65, 32.41], "found": "as the middle of those two kicks, to within 2.8%", "the_Si_leaves_just_above_it_as": "Si", "ratio_to_the_frozen_removal_energy": 1.45}, "the_kicked_atoms": {"about": "In r²SCAN, before the kick. Bonds are judged by distance, up to 1.25 times the covalent radii's sum, but none is counted between a compound's cations, and only one for an H on a non-metal. Bader's charges scatter by about 0.1 e between like atoms.", "kicked_mass_Da": 28.1, "depth_of_the_Si_under_the_highest_atom_Å": 3.73, "bonds_to_the_rest_Å": {"Si–O": [1.61, 1.62, 1.62, 1.63]}, "in_the_way": "Going straight, a kicked Si would pass 1.35 Å from O 70. They're 1.62 Å apart at rest, and their covalent radii sum to 1.77. So it probably has to squeeze past, and the threshold may not be a measure of its bonds alone.", "Bader_charges_e": {"the_kicked_Si": 3.24, "mean_of_the_atoms_that_hold_it": {"O": -1.62}}, "the_slab's_gap_on_these_k_points_eV": 6.54}, "frozen_removal_energy": {"about": "The energy to take the kicked atoms far away with every atom frozen, theirs and the slab's, as single points on the r²SCAN structure. The slab and the free atoms are each neutral, and each the lowest that a few starting spins led to. The other methods start from r²SCAN's electronic states, and only rVV10 has long-range dispersion. Nothing relaxes, so it's more than a desorption energy.", "eV": {"r²SCAN": 21.68, "r²SCAN+rVV10": 21.83, "PBEsol": 21.94, "RPBE": 20.13, "HSE06": 21.57}, "the_methods": "agree that it costs energy", "spread_eV": 1.81, "spread_%_of_r²SCAN's": 8.4, "moments_in_r²SCAN_μB": {"free Si": 2, "the slab that is left": 4.0}}, "trials_in_r²SCAN": [{"kick_eV": 30.65, "outcome": "the Si turned back", "after_fs": 181, "steps_calculated": 102, "highest_rise_Å": 7.0, "gained_by_changes_of_spin_state_eV": 0.05, "drift_of_the_total_energy_%_of_the_kick": 0.4}, {"kick_eV": 32.41, "outcome": "Si leaves", "after_fs": 91, "steps_calculated": 81, "highest_rise_Å": 6.99, "kinetic_energy_along_the_normal_eV": 4.16, "binding_that_remains_eV": 0.69, "spare_eV": 3.44, "gained_by_changes_of_spin_state_eV": 0.09, "drift_of_the_total_energy_%_of_the_kick": 0.1}, {"kick_eV": 34.27, "outcome": "Si leaves", "after_fs": 75, "steps_calculated": 78, "highest_rise_Å": 6.77, "kinetic_energy_along_the_normal_eV": 6.86, "binding_that_remains_eV": 0.71, "spare_eV": 6.09, "gained_by_changes_of_spin_state_eV": 0.05, "drift_of_the_total_energy_%_of_the_kick": 0.2}, {"kick_eV": 38.31, "outcome": "Si leaves", "after_fs": 53, "steps_calculated": 72, "highest_rise_Å": 5.91, "kinetic_energy_along_the_normal_eV": 12.05, "binding_that_remains_eV": 0.7, "spare_eV": 11.3, "gained_by_changes_of_spin_state_eV": 0.08, "drift_of_the_total_energy_%_of_the_kick": 0.1}], "the_slowest_flight_that_left": {"about": "In r²SCAN, after the kick of 32.41 eV. The rise, the kinetic energy and the pull are along the normal, for the centre of mass of the kicked atoms with any ligands that hung on them, less any that have broken away. Their moment is that within the PAW spheres, which hold only part of it.", "columns": ["fs", "rise_Å", "kinetic_energy_eV", "the_cell's_potential_energy_eV", "pull_back_eV_per_Å", "moment_μB"], "rows": [[3.7, 0.54, 27.42, 4.77, 14.94, 0.0], [7.87, 1.07, 21.09, 8.94, 6.09, 0.14], [11.62, 1.51, 18.79, 10.63, 6.05, 0.29], [16.41, 2.03, 15.38, 13.89, 6.2, 0.1], [21.68, 2.54, 12.76, 16.44, 4.73, 0.01], [27.49, 3.06, 10.43, 18.85, 4.22, 0.02], [33.98, 3.58, 8.44, 20.33, 3.37, 0.14], [39.97, 4.02, 7.15, 21.87, 2.56, 0.22], [47.85, 4.54, 6.03, 22.54, 1.69, 0.34], [56.31, 5.07, 5.29, 22.56, 1.16, 0.42], [63.73, 5.51, 4.88, 23.21, 0.76, 0.47], [72.95, 6.03, 4.55, 23.31, 0.55, 0.47], [82.45, 6.56, 4.3, 23.67, 0.38, 0.48]], "hardest_pull_eV_per_Å": 14.94, "at_a_rise_of_Å": 0.54, "as_Si_comes_clear": {"angle_from_the_normal_deg": 14, "kinetic_energy_of_its_sideways_motion_eV": 0.27, "kinetic_energy_of_the_slab_eV": 4.6, "largest_move_of_an_atom_of_the_slab_Å": 1.66}}, "least_energy_of_a_particle_that_could_give_the_kick": {"about": "By the kinematics of one elastic head-on collision, from the r²SCAN threshold. They hold only for one direct hit from behind the atom, as by an electron that has crossed a thin foil, and aren't thresholds for a plasma's ions.", "an_ion_eV": {"He": 72.2, "Ne": 32.4, "Ar": 32.5, "Kr": 41.9, "Xe": 54.3}, "an_electron_keV": 310.0}, "tests_of_the_method": {"The frozen removal energy in r²SCAN on a shifted 2×2 mesh": {"eV": 21.68, "difference_eV": 0.0, "difference_%": 0.0}, "The frozen removal energy in r²SCAN with harder or semicore PAW files at 600 eV": {"eV": 21.53, "difference_eV": -0.15, "difference_%": -0.7}}, "structure": {"about": "In Å, with atoms counted from 0.", "cell": [[12.048, 0.0, 0.0], [-0.184, 12.041, 0.0], [0.0, 0.0, 24.7]], "symbols": ["O", "Si", "Si", "Si", "O", "Si", "O", "O", "O", "O", "O", "O", "O", "O", "O", "O", "Si", "Si", "Si", "Si", "Si", "O", "O", "O", "O", "O", "H", "H", "O", "O", "H", "H", "H", "H", "Si", "Si", "O", "O", "O", "O", "O", "Si", "O", "O", "Si", "O", "O", "O", "Si", "O", "Si", "O", "Si", "Si", "Si", "Si", "O", "O", "O", "Si", "O", "O", "O", "O", "Si", "O", "O", "O", "O", "O", "O", "O", "O", "Si", "O", "Si", "O", "Si", "Si", "Si", "Si", "O", "O", "O", "F", "O", "F", "F", "Si", "Si", "O", "O", "F", "F", "F"], "positions": [[8.161, 3.645, 3.092], [6.606, 3.958, 3.436], [6.571, 8.685, 3.449], [0.771, 0.764, 3.654], [7.192, 10.182, 3.744], [9.444, 3.98, 4.027], [5.076, 8.57, 4.086], [7.549, 7.546, 4.092], [5.941, 2.668, 4.148], [2.237, 0.405, 4.21], [6.488, 5.182, 4.481], [9.145, 0.083, 4.704], [11.695, 0.874, 4.784], [9.067, 5.368, 4.81], [3.884, 10.753, 4.875], [9.703, 2.679, 4.951], [7.654, 6.183, 4.968], [7.948, 10.878, 5.0], [10.2, 1.178, 5.301], [4.285, 9.267, 5.312], [3.326, 0.06, 5.346], [8.806, 9.659, 5.647], [2.968, 8.441, 5.835], [6.863, 11.426, 6.101], [5.329, 9.28, 6.562], [2.308, 11.819, 6.685], [5.891, 4.253, 2.189], [6.495, 8.504, 2.0], [0.771, 2.226, 2.933], [0.269, 11.59, 2.618], [10.634, 4.226, 3.212], [2.94, 4.14, 3.884], [1.397, 2.37, 2.221], [11.44, 11.547, 2.236], [2.825, 4.303, 5.306], [5.243, 2.579, 5.617], [4.429, 1.192, 5.64], [2.623, 5.863, 5.619], [4.22, 3.782, 5.934], [1.6, 3.469, 5.967], [7.493, 6.422, 6.542], [2.891, 7.051, 6.657], [6.341, 2.725, 6.787], [10.255, 1.121, 6.925], [9.217, 9.654, 7.24], [4.375, 6.902, 7.329], [10.656, 10.292, 7.605], [11.473, 3.381, 7.422], [1.036, 3.305, 7.477], [9.207, 8.114, 7.678], [6.967, 11.531, 7.708], [8.822, 3.254, 7.591], [5.217, 8.209, 7.833], [7.999, 7.067, 7.921], [10.223, 2.47, 7.848], [7.419, 2.533, 7.948], [1.69, 7.07, 7.745], [7.725, 0.946, 8.079], [8.07, 10.42, 8.118], [2.079, 0.369, 8.142], [1.563, 1.901, 8.059], [0.675, 11.526, 8.739], [6.655, 7.805, 8.456], [1.51, 4.54, 8.412], [11.325, 10.768, 9.015], [5.561, 11.367, 8.481], [4.325, 8.819, 9.029], [8.701, 6.03, 8.944], [3.204, 12.405, 9.103], [6.953, 2.975, 9.435], [-0.42, 9.457, 9.917], [10.335, 2.117, 9.414], [10.241, 11.632, 9.856], [4.192, 9.124, 10.603], [11.452, 6.15, 8.806], [4.619, 11.9, 9.705], [10.129, 7.413, 10.699], [9.891, 0.982, 10.473], [10.118, 6.12, 9.735], [6.928, 1.924, 10.681], [1.767, 7.4, 11.524], [4.32, 10.718, 10.767], [5.617, 0.998, 10.505], [8.3, 1.051, 10.777], [6.775, 2.749, 12.01], [2.791, 8.589, 11.168], [10.179, 4.815, 10.623], [10.634, 1.226, 11.841], [1.027, 6.038, 8.81], [11.102, 8.605, 11.182], [0.343, 8.019, 11.952], [1.589, 6.388, 10.282], [10.286, 9.51, 12.176], [5.361, 8.419, 11.395], [2.326, 6.588, 12.748]], "held_atoms": [0, 1, 2, 3, 4, 5, 6, 7, 8, 9, 10, 11, 12, 13, 14, 15, 16, 17, 18, 19, 20, 21, 22, 23, 24, 25, 26, 27, 28, 29, 30, 31, 32, 33], "kicked_atoms": [64], "direction_of_the_kick": [0, 0, 1], "moves_of_over_0.2_Å_by_the_end_of_the_trial_at_32.41_eV": {"O 46": [-0.02, 0.1, -0.3], "O 47": [-0.11, -0.07, 0.27], "O 51": [0.04, -0.08, 0.27], "Si 54": [-0.03, -0.29, 0.21], "Si 59": [0.19, 0.14, 0.0], "O 61": [0.63, 0.03, 0.53], "Si 64": [0.2, 1.17, 6.99], "O 68": [0.29, 0.21, -0.15], "O 70": [0.51, -0.29, 0.53], "O 71": [0.02, -0.83, 0.0], "O 72": [0.05, 0.03, 1.66], "O 76": [0.05, -0.14, 0.21], "Si 77": [0.02, 0.08, 0.58], "Si 80": [0.15, -0.24, 0.09], "O 83": [-0.06, 0.23, 0.28], "F 84": [-0.41, 0.21, -0.09], "O 85": [-0.09, -0.02, 0.19], "F 86": [-0.09, -0.28, -0.17], "F 87": [-0.12, 1.03, 0.27], "Si 89": [0.1, -0.22, 0.52], "O 90": [0.11, -0.56, 0.34], "F 92": [0.31, -0.43, 0.85], "F 94": [0.43, -0.19, -0.03]}}, "run_times": ["r²SCAN relaxation in VASP (95 atoms): 824 s on 16 vCPUs (Intel Xeon).", "single point in VASP (r²SCAN), 9 runs (94 to 95 atoms): 95 to 3,318 s each on 16 vCPUs (AMD EPYC, Intel Xeon).", "single points of a free atom or molecule in VASP, in several spin states (r²SCAN), 2 runs (1 atoms): 33 to 129 s each on 16 vCPUs (AMD EPYC).", "a leg of a r²SCAN trajectory in VASP, 32 runs (95 atoms): 1,642 to 16,911 s each on 16 vCPUs (AMD EPYC, Intel Xeon).", "single points in VASP (r²SCAN, r²SCAN+rVV10, PBEsol, RPBE), 2 runs (94 to 95 atoms): 478 to 1,688 s each on 16 vCPUs (AMD EPYC).", "single points of a free atom or molecule in VASP, in several spin states (r²SCAN, r²SCAN+rVV10, PBEsol, RPBE) (1 atoms): 51 s on 16 vCPUs (AMD EPYC).", "r²SCAN single point in VASP, with Bader's charges by critic2 (95 atoms): 151 s on 16 vCPUs (AMD EPYC).", "single points in VASP (r²SCAN, HSE06), 2 runs (94 to 95 atoms): 458 to 1,947 s each on 16 vCPUs (AMD EPYC).", "single points of a free atom or molecule in VASP, in several spin states (r²SCAN, HSE06) (1 atoms): 46 s on 16 vCPUs (AMD EPYC)."]}